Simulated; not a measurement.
{"formula": "Ti5In2Sb", "space_group": "I4/mmm", "property": "Mössbauer parameters", "of": {"nucleus": "121Sb"}, "method": {"name": "r²SCAN", "program": "dft", "known_error": "In our tests its isomer shifts missed 16 measured ones by 0.5 mm/s on average, and its quadrupole couplings missed 83 measured ones of various elements, three of them Sb's, by 10% in the median."}, "notes": ["The parameters are for atoms at rest. Velocities are for the γ ray of 37.13 keV. The coupling is eQVzz, for the ground level's tabulated quadrupole moment Q of −543 mb (Stone, IAEA, INDC(NDS)-0833, 2021).", "The isomer shift is against InSb, from the density at the nucleus by a straight line that is fitted to the measured shifts of 16 sites. In our tests that line put InSb itself at +0.47 mm/s, and not at zero. How well it ranks similar crystals hasn't been tested.", "Spin–orbit coupling is left out, which can move the gradients at and beside In and Sb. In our tests it moved some heavy elements' by next to nothing, and Bi's in Bi₂Se₃ by over half."], "structure": {"cell": {"a": 4.168, "c": 16.857}, "sites": [["Ti", "2a", 0, 0, 0], ["Ti", "8g", 0, 0.5, 0.1199], ["In", "4e", 0, 0, 0.2486], ["Sb", "2b", 0, 0, 0.5]], "relaxed_in": "r²SCAN", "starting_structure": "a calculated one from the Alexandria database"}, "values": {"sites": {"Sb": {"isomer_shift_mm_per_s": 3.11, "quadrupole_coupling_mm_per_s": 0.47, "Vzz_1e21_V_per_m2": -1.08, "asymmetry": 0, "Vzz_axis": "along c"}}}, "ground_state": {"method": "r²SCAN", "program": "dft", "energy_above_hull_meV_per_atom": 12, "magnetic_order": "none"}, "notes_on_the_results": {"notes": ["By Löwdin's projections, Sb's valence shell holds 1.47 s and 3.83 p electrons, of which the p orbital along the axis of Vzz holds 1.28 electrons, and the two across it 1.28 each on average. These counts move charge from anions to cations, so they compare only between sites with like neighbours, and to about 0.03 electron. In our tests an imbalance of under 0.2 electron followed the gradient poorly. In a few test crystals an s electron was worth about −19 mm/s of shift, and a p electron +1."]}, "run_times": {"this_property": ["r²SCAN single point with electric field gradients (8 atoms, 2,700 k-points): 12 s on 16 vCPUs (AMD EPYC).", "r²SCAN single point with electric field gradients (8 atoms, 1,600 k-points): 19 s on 4 vCPUs (AMD EPYC).", "r²SCAN single point (8 atoms, 576 k-points): 17 s on 4 vCPUs (AMD EPYC).", "Together these used 5.6 vCPU-minutes."]}}